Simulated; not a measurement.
{"formula": "LaCuOTe", "space_group": "P4/nmm", "property": "relaxed structure and ground state", "method": {"name": "r²SCAN", "program": "dft", "spin_orbit_shift_from": {"band gap": "r²SCAN+SOC", "formation energy": "r²SCAN+SOC"}, "in_general": "The crystal is relaxed with density functional theory in a plane-wave PAW code, using r²SCAN, a meta-GGA functional, with spin. DFT starts from a learned potential's guess (PET-MAD or PET-OMat) where that lies near the starting structure, and from the starting structure too where the guess goes far. A few collinear magnetic orders are tried wherever a moment survives, and the relaxation keeps the starting symmetry unless such an order lowers it. All this is at 0 K, for perfectly ordered crystals, without zero-point energy, spin–orbit coupling, a Hubbard U or long-range dispersion forces."}, "values": {"volume_Å3_per_atom": 20.46, "density_g_per_cm3": 7.02, "formation_energy_eV_per_atom": -2.083, "cohesive_energy_eV_per_atom": 5.32, "band_gap_eV": 1.48, "least_direct_gap_eV": 1.48, "formation_energy_with_spin_orbit_eV_per_atom": -2.078, "band_gap_with_spin_orbit_eV": 1.32, "magnetic_order": "none"}, "structure": {"origin_choice": 2, "cell": {"a": 4.178, "c": 9.376}, "sites": [["La", "2c", 0.25, 0.25, 0.3737], ["Cu", "2a", 0.75, 0.25, 0], ["O", "2b", 0.75, 0.25, 0.5], ["Te", "2c", 0.25, 0.25, 0.8266]], "relaxed_in": "r²SCAN", "starting_structure": "a calculated one from the Materials Project", "before_relaxation": {"space_group": "P4/nmm", "origin_choice": 2, "cell": {"a": 4.183, "c": 9.385}, "sites": [["La", "2c", 0.25, 0.25, 0.3737], ["Cu", "2a", 0.75, 0.25, 0], ["O", "2b", 0.75, 0.25, 0.5], ["Te", "2c", 0.25, 0.25, 0.8244]]}}, "notes_on_the_results": {"notes": ["Relaxed LaCuOTe: space group P4/nmm, 8 atoms in the primitive cell, 20.46 Å³ per atom, 7.02 g/cm³", "Neighbours: La has 4 O at 2.40 Å and 4 Te at 3.50 Å [LaO₄Te₄ square antiprism; 1 more Te at 4.25 Å]. Cu has 4 Te at 2.65 Å and 4 Cu at 2.95 Å [CuTe₄ tetrahedron, angles 104 to 112°]. O has 4 La at 2.40 Å. Te has 4 Cu at 2.65 Å and 4 La at 3.50 Å. The shortest La–La distance is 3.79 Å.", "Formation energy: −2.083 eV per atom, from double hcp La (space group P6_3/mmc), fcc Cu (space group Fm-3m), O₂ molecules and trigonal Te (space group P3_121).", "Magnetism: no moments survive from a start with parallel spins.", "Band gap (r²SCAN): 1.48 eV, direct, at Γ.", "Band gap in r²SCAN, with spin–orbit coupling: 1.32 eV, against 1.48 eV without it. With it the gap is direct, or nearly so.", "In r²SCAN the coupling raises the formation energy by 0.005 eV per atom, to −2.078."]}, "run_times": {"this_calculation": ["r²SCAN single point, 3 runs (8 atoms): from 5 s (75 k-points) to 14 s (256 k-points) on 4 vCPUs (AMD EPYC), summing to 29 s.", "r²SCAN relaxation (8 atoms, 64 k-points, 6 steps): 10 s on 4 vCPUs (AMD EPYC).", "r²SCAN single point with band energies, 2 runs (8 atoms, 64 k-points): 5 s (bands at 3 k-points) and 8 s (bands at 58 k-points) on 4 vCPUs (AMD EPYC).", "r²SCAN+SOC single point with band energies (8 atoms, 75 k-points, bands at 10 k-points): 14 s on 4 vCPUs (AMD EPYC).", "r²SCAN+SOC single point with band energies (8 atoms, 75 k-points, with a search for the band edges over many further k-points): 9 s on 16 vCPUs (AMD EPYC).", "Together these used 6.8 vCPU-minutes."]}}